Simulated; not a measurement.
{"formula": "Ca2AgAu4Sn3", "space_group": "P-4m2", "property": "Mössbauer parameters", "of": {"nucleus": "119Sn"}, "method": {"name": "r²SCAN", "program": "dft", "known_error": "In our tests its isomer shifts missed 27 measured ones by 0.12 mm/s on average, and its splittings were typically a quarter off, and too large for tin(II)."}, "notes": ["The parameters are for atoms at rest. Velocities are for the γ ray of 23.87 keV. The splitting has the sign of eQVzz, for the excited level's tabulated quadrupole moment Q of −132 mb (Stone, IAEA, INDC(NDS)-0833, 2021). A site's number counts its element's sites in the structure's order.", "The isomer shift is against CaSnO₃ or SnO₂, from the density at the nucleus by a straight line that is fitted to the measured shifts of 27 sites. How well it ranks similar crystals hasn't been tested.", "Spin–orbit coupling is left out, which can move the gradients at and beside Au and Sn. In our tests it moved some heavy elements' by next to nothing, and Bi's in Bi₂Se₃ by over half."], "caution": "Some of these results are doubtful; see the notes after them.", "structure": {"cell": {"a": 4.573, "c": 11.291}, "sites": [["Ca", "2g", 0, 0.5, 0.2538], ["Ag", "1a", 0, 0, 0], ["Au", "1c", 0.5, 0.5, 0.5], ["Au", "1d", 0, 0, 0.5], ["Au", "2g", 0, 0.5, 0.8645], ["Sn", "1b", 0.5, 0.5, 0], ["Sn", "2g", 0, 0.5, 0.6332]], "relaxed_in": "r²SCAN", "starting_structure": "a calculated one from the Alexandria database"}, "values": {"sites": {"Sn1": {"isomer_shift_mm_per_s": 1.9, "quadrupole_splitting_mm_per_s": 0.06}, "Sn2": {"isomer_shift_mm_per_s": 1.8, "quadrupole_splitting_mm_per_s": -0.08}}, "mean_isomer_shift_mm_per_s": 1.83}, "ground_state": {"method": "r²SCAN", "program": "dft", "energy_above_hull_meV_per_atom": 53, "magnetic_order": "none"}, "notes_on_the_results": {"notes": ["At Sn1, a coarser mesh of k-points changes the quadrupole splitting by 0.02 mm/s.", "So its gradient, in 10²¹ V/m², isn't given as a value: Vzz = −0.74 along c and η = 0.", "At Sn2, a coarser mesh of k-points changes the quadrupole splitting by 0.03 mm/s.", "So its gradient, in 10²¹ V/m², isn't given as a value: Vzz = +0.98 at right angles to c and η = 0.16.", "By Löwdin's projections, Sn1's valence shell holds 1.60 s and 3.26 p electrons, of which the p orbital along the axis of Vzz holds 1.07 electrons, and the two across it 1.09 each on average; Sn2's valence shell holds 1.54 s and 3.22 p electrons, of which the p orbital along the axis of Vzz holds 1.10 electrons, and the two across it 1.06 each on average. These counts move charge from anions to cations, so they compare only between sites with like neighbours, and to about 0.03 electron. In our tests an imbalance of under 0.2 electron followed the gradient poorly. In a few test crystals an s electron was worth about +3.6 mm/s of shift, and a p electron −0.4."]}, "run_times": {"this_property": ["r²SCAN single point with electric field gradients (10 atoms, 1,620 k-points): 33 s on 16 vCPUs (AMD EPYC).", "r²SCAN single point with electric field gradients (10 atoms, 784 k-points): 58 s on 4 vCPUs (AMD EPYC).", "r²SCAN single point (10 atoms, 384 k-points): 48 s on 4 vCPUs (AMD EPYC).", "Together these used 16 vCPU-minutes."]}}